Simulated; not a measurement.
{"material": "amorphous SiO₂/largely crystalline HfO₂ with an oxide layer of Ga, at 10.9×10¹⁴ cations/cm²", "family": "thinner and thicker dipole layers between amorphous silica and largely crystalline hafnia", "design": {"dopant": "Ga", "codopant": null, "share": 50, "cations": 12}, "added_cations_1e14_per_cm2": {"Ga": 10.88}, "method": "Learned potentials made this structure. NEP89 quenched the two films, and PET-MAD relaxed them, and then, with every mass set to 25 u, melted the middle of the stack at 5000 K, held it at 3200 K for 4.5 ps, cooled it to 1400 K in 9 ps and then to 100 K, and relaxed it. r²SCAN at 500 eV (PAW, Γ point, dipole correction) then relaxed it for up to 12 steps, towards 0.12 eV/Å. Atoms tagged 0 stayed where the potentials put them, and those tagged 2 moved as one body. The undoped stacks' and crystalline oxides' values were calculated beforehand in the DFT code, with the same PAW files. A threshold shift is the vacuum step of a blank, which is the same stack with a layer of HfO₂, less this stack's. The blank's layer has as many cations as this one. What HSE06 adds to the blank is taken from a blank with eight. No cell was tested for whether bonds still join the silica to the hafnia.", "check_against_measurements": "At this dose the method failed its check. With La, Al and Y, mean shifts from the blank were 0.37 V off, where predicting no shift gives 0.29, though the three came out in the measured order. From the stack with no layer, which wasn't the check's zero, they were 0.20 V off. The measured values were interpolated or scaled from other doses, and the other elements and quantities are unchecked at this one. No measured shift was compared for Ga.", "limits": "There is no silicon channel, gate metal or fixed charge, and the layer was put at the interface by hand. The potentials have no explicit long-range electrostatics. PET-MAD's energies favour large dipoles more than r²SCAN's do, so it probably exaggerates differences between layers. The slab's free faces can set its gap. The melt's height is fixed by an assumed volume for each oxide, which the added thickness mostly repeats.", "note": "This is one small glass. Its step scatters from glass to glass by 0.6 to 1.2 V, depending on the layer, so only the mean of many is a prediction. A state's shares are as the DFT code divides it among the atoms, and another division would give other shares.", "zero_of_the_shifts": "The blank only adds HfO₂ to HfO₂, which should shift nothing, yet its vacuum step lies 0.41 ± 0.05 V from that of the stack with no layer, for an unknown cause. So the zero of these shifts is unsure by about that much, and those from the blank were mostly more negative than the measured ones.", "threshold_shift_of_all_cells_V": {"mean": 0.132, "standard_error": 0.076, "cells": 128, "mean_from_the_stack_with_no_layer": 0.542}, "r2SCAN": {"vacuum_step_hafnia_less_silica_eV": -1.619, "slab_gap_eV": 3.266, "highest_filled_state_shares": {"Si": 0.01, "O": 0.95, "Hf": 0.0, "Ga": 0.04}, "lowest_empty_state_shares": {"Si": 0.04, "O": 0.57, "Hf": 0.03, "Ga": 0.36}, "threshold_shift_V": -0.107, "largest_force_left_eV_per_angstrom": 0.097, "dopants": {"Ga": {"effective_coordination_number": 4.17, "oxygen_bond_angstrom": 1.89, "share_of_its_oxygens_on_Si": 0.39, "share_of_its_oxygens_on_Hf": 0.32}}, "Si_O_Si_bridges": 41, "oxygens_on_one_Si": 14, "O_O_bonds": 0}, "structure_from_the_learned_potentials": {"cell_angstrom": [10.5, 10.5, 30.0], "elements": "Si Si O O O O Si Si O Si Si Si O O Si O O O O O Si Si Si O Si Si O O Si Si O Si O O O O O Si Si O O O O O O O O O O O Si O Si O O O Si O O O Si O O O O O O O O Si Si O O O O O O O O Hf Hf O Hf Hf O O Hf O O Hf Hf O O O Hf O O O O O O O Hf O O Hf Hf Hf Hf O O Hf Hf O O O Hf Hf O O O O O O Hf O O Hf Hf O O O O Hf O O Hf O O O Hf O Hf O O O O O Ga Ga O O O Ga O O Ga O Ga Ga O O O Ga O O Ga Ga Ga Ga Ga O O O", "tags": "010100010111011111010101011000001110111100011011101101011010000110011010122222112222222112211212121211111112222112212221112122121212211111221111111111111111111111111111111111", "positions_angstrom": [[0.085, 1.847, 6.477], [1.12, 8.275, 9.545], [5.733, 1.923, 9.139], [0.987, 2.849, 14.381], [9.48, 2.924, 5.846], [9.494, 8.159, 6.417], [8.336, 3.964, 6.472], [1.445, 9.234, 12.418], [6.788, 7.422, 6.187], [4.972, 3.987, 11.221], [6.825, 1.874, 10.315], [3.324, 0.27, 14.014], [6.843, 3.628, 5.898], [3.116, 6.626, 11.698], [4.647, 6.93, 11.221], [4.366, 3.912, 12.705], [5.274, 5.511, 10.776], [2.046, 5.372, 13.794], [8.656, 5.58, 6.368], [7.137, 9.493, 13.229], [0.212, 9.227, 6.768], [9.692, 4.743, 11.221], [4.4, 2.756, 8.744], [8.849, 4.439, 12.589], [8.275, 7.118, 6.849], [8.723, 7.199, 9.96], [1.566, 9.194, 10.791], [4.267, 8.167, 5.405], [3.259, 9.254, 6.156], [3.869, 7.798, 8.524], [1.657, 8.867, 6.044], [5.261, 3.991, 6.159], [8.998, 4.864, 15.057], [8.633, 5.671, 10.428], [6.428, 3.237, 11.144], [4.216, 2.88, 5.534], [2.178, 0.332, 15.306], [7.041, 0.623, 12.936], [7.192, 8.052, 12.489], [3.88, 3.362, 10.146], [1.594, 2.156, 5.928], [10.28, 0.24, 6.281], [2.362, 7.375, 8.952], [4.677, 7.908, 9.919], [2.929, 9.568, 12.999], [8.092, 7.309, 8.469], [8.298, 1.71, 9.659], [9.86, 0.834, 15.764], [8.396, 1.303, 13.514], [3.715, 9.208, 7.726], [8.106, 5.321, 13.743], [7.92, 8.13, 11.02], [5.203, 6.975, 6.084], [8.021, 6.906, 13.355], [8.313, 3.641, 8.053], [9.472, 3.132, 16.924], [10.368, 7.557, 17.12], [0.012, 2.103, 8.078], [10.328, 7.426, 9.989], [4.516, 6.73, 7.524], [3.172, 1.799, 6.205], [5.078, 5.465, 5.459], [3.427, 1.845, 7.816], [0.653, 5.368, 11.617], [10.001, 3.527, 10.205], [3.462, 0.288, 5.648], [4.916, 3.97, 7.771], [5.632, 7.574, 12.333], [6.771, 0.632, 11.329], [9.313, 2.744, 8.946], [1.719, 6.271, 12.452], [0.502, 9.185, 8.386], [1.6, 4.732, 16.321], [4.358, 4.173, 22.782], [1.881, 2.418, 24.54], [4.69, 5.922, 24.593], [9.94, 2.415, 24.594], [1.882, 5.92, 24.54], [2.762, 0.475, 18.867], [9.502, 5.853, 19.292], [3.248, 9.419, 23.067], [7.13, 9.421, 24.538], [5.835, 7.668, 24.168], [0.584, 4.165, 24.169], [4.358, 0.67, 22.783], [1.83, 7.67, 22.581], [0.583, 7.666, 24.168], [2.945, 9.442, 20.928], [4.172, 3.942, 15.178], [0.586, 0.666, 24.169], [8.498, 9.418, 23.066], [0.122, 4.202, 19.018], [5.335, 4.06, 18.986], [9.61, 0.667, 22.782], [4.255, 2.363, 19.321], [7.08, 7.666, 22.581], [2.854, 4.146, 18.906], [1.881, 9.418, 24.54], [0.314, 7.511, 18.76], [7.132, 5.921, 24.541], [8.118, 0.71, 18.892], [0.407, 9.384, 20.517], [6.791, 4.135, 20.457], [3.975, 5.705, 17.087], [5.73, 2.386, 20.793], [1.59, 7.667, 20.482], [1.551, 4.171, 20.487], [3.247, 5.922, 23.067], [5.833, 0.669, 24.169], [4.69, 9.419, 24.593], [7.128, 2.418, 24.538], [4.21, 9.338, 19.246], [9.412, 9.617, 19.05], [9.941, 5.916, 24.591], [1.83, 4.169, 22.583], [5.698, 5.931, 20.647], [8.497, 2.416, 23.068], [8.498, 5.917, 23.066], [4.688, 2.422, 24.595], [8.218, 9.416, 20.855], [2.956, 2.37, 20.884], [3.902, 7.102, 14.938], [9.608, 4.165, 22.783], [8.254, 2.472, 20.831], [3.248, 2.421, 23.066], [7.08, 0.668, 22.582], [0.434, 2.405, 20.676], [5.833, 4.17, 24.17], [9.501, 2.453, 19.137], [7.078, 4.17, 22.584], [8.217, 5.903, 20.908], [1.83, 0.671, 22.582], [9.609, 7.668, 22.779], [6.807, 7.662, 20.53], [8.074, 7.661, 18.913], [2.983, 5.834, 20.908], [6.81, 0.641, 20.456], [3.675, 2.229, 17.242], [4.359, 7.671, 22.78], [9.94, 9.416, 24.593], [1.487, 0.641, 20.451], [0.452, 5.963, 20.761], [4.211, 5.878, 19.196], [5.68, 9.335, 20.699], [3.019, 7.616, 19.093], [1.063, 7.692, 12.881], [0.445, 10.344, 12.986], [5.318, 0.639, 19.017], [3.215, 3.984, 16.915], [4.651, 8.698, 15.632], [6.527, 4.945, 14.137], [9.391, 6.237, 17.209], [4.641, 10.27, 14.771], [8.388, 1.684, 15.308], [5.533, 7.616, 18.725], [7.039, 2.823, 15.801], [7.963, 4.248, 16.756], [0.125, 0.758, 18.833], [3.013, 0.53, 16.954], [2.82, 3.478, 13.784], [1.074, 7.526, 16.079], [5.885, 1.564, 13.57], [3.121, 1.698, 13.346], [0.09, 3.906, 15.626], [9.54, 8.941, 17.147], [6.662, 5.518, 16.879], [2.296, 6.328, 15.511], [5.292, 5.903, 15.582], [0.54, 0.953, 14.422], [5.73, 3.188, 14.315], [6.983, 7.273, 17.445], [6.22, 7.774, 15.866], [3.942, 9.443, 17.176], [8.08, 4.223, 18.83]]}, "structure_after_r2SCAN": {"cell_angstrom": [10.5, 10.5, 30.0], "elements": "Si Si O O O O Si Si O Si Si Si O O Si O O O O O Si Si Si O Si Si O O Si Si O Si O O O O O Si Si O O O O O O O O O O O Si O Si O O O Si O O O Si O O O O O O O O Si Si O O O O O O O O Hf Hf O Hf Hf O O Hf O O Hf Hf O O O Hf O O O O O O O Hf O O Hf Hf Hf Hf O O Hf Hf O O O Hf Hf O O O O O O Hf O O Hf Hf O O O O Hf O O Hf O O O Hf O Hf O O O O O Ga Ga O O O Ga O O Ga O Ga Ga O O O Ga O O Ga Ga Ga Ga Ga O O O", "tags": "010100010111011111010101011000001110111100011011101101011010000110011010122222112222222112211212121211111112222112212221112122121212211111221111111111111111111111111111111111", "positions_angstrom": [[0.085, 1.847, 6.477], [1.114, 8.252, 9.535], [5.733, 1.923, 9.139], [1.082, 2.615, 14.409], [9.48, 2.924, 5.846], [9.494, 8.159, 6.417], [8.336, 3.964, 6.472], [1.537, 9.062, 12.445], [6.788, 7.422, 6.187], [5.013, 3.886, 11.238], [6.834, 1.79, 10.299], [3.43, 0.023, 14.06], [6.843, 3.628, 5.898], [3.176, 6.472, 11.696], [4.694, 6.824, 11.213], [4.415, 3.726, 12.718], [5.353, 5.407, 10.81], [2.131, 5.153, 13.775], [8.656, 5.58, 6.368], [7.216, 9.34, 13.215], [0.212, 9.227, 6.768], [9.735, 4.675, 11.21], [4.4, 2.756, 8.744], [8.897, 4.314, 12.56], [8.275, 7.118, 6.849], [8.745, 7.123, 9.941], [1.589, 9.094, 10.821], [4.267, 8.167, 5.405], [3.259, 9.254, 6.156], [3.869, 7.798, 8.524], [1.657, 8.867, 6.044], [5.261, 3.991, 6.159], [9.09, 4.621, 15.042], [8.673, 5.591, 10.406], [6.457, 3.112, 11.195], [4.216, 2.88, 5.534], [2.293, 0.062, 15.364], [7.105, 0.446, 12.847], [7.237, 7.883, 12.505], [3.89, 3.335, 10.159], [1.594, 2.156, 5.928], [10.28, 0.24, 6.281], [2.362, 7.375, 8.952], [4.687, 7.824, 9.927], [3.039, 9.357, 13.005], [8.092, 7.309, 8.469], [8.306, 1.689, 9.645], [9.859, 0.511, 15.698], [8.463, 1.172, 13.356], [3.715, 9.208, 7.726], [8.179, 5.137, 13.76], [7.952, 8.005, 11.044], [5.203, 6.975, 6.084], [8.043, 6.727, 13.382], [8.313, 3.641, 8.053], [9.633, 2.835, 16.911], [10.56, 7.195, 17.138], [0.012, 2.103, 8.078], [10.34, 7.369, 9.956], [4.516, 6.73, 7.524], [3.172, 1.799, 6.205], [5.078, 5.465, 5.459], [3.427, 1.845, 7.816], [0.696, 5.279, 11.614], [10.048, 3.472, 10.194], [3.462, 0.288, 5.648], [4.916, 3.97, 7.771], [5.667, 7.457, 12.347], [6.777, 0.489, 11.252], [9.313, 2.744, 8.946], [1.796, 6.11, 12.466], [0.502, 9.185, 8.386], [1.78, 4.424, 16.323], [4.56, 3.759, 22.79], [2.083, 2.004, 24.547], [4.892, 5.509, 24.601], [10.142, 2.002, 24.602], [2.083, 5.506, 24.548], [2.964, 0.113, 18.871], [9.706, 5.455, 19.293], [3.449, 9.006, 23.074], [7.332, 9.008, 24.546], [6.037, 7.255, 24.176], [0.786, 3.751, 24.177], [4.56, 0.257, 22.79], [2.032, 7.257, 22.589], [0.785, 7.253, 24.176], [3.141, 9.055, 20.933], [4.274, 3.65, 15.18], [0.788, 0.252, 24.177], [8.7, 9.005, 23.074], [0.317, 3.801, 19.038], [5.536, 3.673, 19.004], [9.812, 0.254, 22.789], [4.46, 1.976, 19.327], [7.282, 7.252, 22.589], [3.043, 3.754, 18.908], [2.083, 9.004, 24.547], [0.496, 7.151, 18.781], [7.334, 5.508, 24.549], [8.314, 0.31, 18.916], [0.606, 8.994, 20.536], [6.989, 3.743, 20.466], [4.167, 5.351, 17.115], [5.928, 1.986, 20.802], [1.783, 7.274, 20.492], [1.747, 3.772, 20.494], [3.449, 5.508, 23.074], [6.035, 0.255, 24.177], [4.891, 9.005, 24.601], [7.33, 2.004, 24.546], [4.399, 8.95, 19.255], [9.62, 9.221, 19.069], [10.143, 5.503, 24.599], [2.032, 3.756, 22.591], [5.896, 5.546, 20.656], [8.699, 2.002, 23.075], [8.7, 5.503, 23.074], [4.889, 2.009, 24.602], [8.417, 9.004, 20.866], [3.158, 1.969, 20.893], [4.069, 6.782, 14.962], [9.81, 3.751, 22.79], [8.456, 2.084, 20.834], [3.449, 2.008, 23.074], [7.282, 0.255, 22.59], [0.626, 2.002, 20.678], [6.034, 3.757, 24.178], [9.696, 2.057, 19.133], [7.28, 3.757, 22.591], [8.422, 5.506, 20.914], [2.032, 0.258, 22.589], [9.81, 7.254, 22.787], [7.008, 7.27, 20.54], [8.264, 7.258, 18.913], [3.183, 5.423, 20.918], [7.001, 0.243, 20.464], [3.89, 1.885, 17.245], [4.561, 7.257, 22.788], [10.142, 9.003, 24.601], [1.687, 0.25, 20.457], [0.651, 5.571, 20.76], [4.413, 5.493, 19.211], [5.871, 8.942, 20.715], [3.209, 7.222, 19.112], [1.156, 7.529, 12.918], [0.564, 10.17, 13.043], [5.52, 0.245, 19.024], [3.378, 3.638, 16.928], [4.813, 8.387, 15.614], [6.607, 4.714, 14.157], [9.643, 5.838, 17.222], [4.741, 10.0, 14.828], [8.455, 1.418, 15.16], [5.719, 7.251, 18.751], [7.152, 2.55, 15.756], [8.101, 3.906, 16.764], [0.326, 0.364, 18.831], [3.244, 0.185, 16.961], [2.897, 3.253, 13.792], [1.273, 7.21, 16.106], [5.946, 1.318, 13.573], [3.235, 1.469, 13.436], [0.205, 3.694, 15.646], [9.704, 8.562, 17.164], [6.839, 5.209, 16.905], [2.47, 6.01, 15.511], [5.456, 5.602, 15.615], [0.672, 0.733, 14.493], [5.812, 2.95, 14.29], [7.144, 6.957, 17.456], [6.38, 7.478, 15.892], [4.108, 9.068, 17.189], [8.258, 3.841, 18.831]]}, "run_times": ["melt and quench of 2 cells with the learned potential PET-MAD, 64 runs (174 atoms): 2,351 to 6,699 s each on 4 vCPUs (AMD EPYC, Intel Xeon).", "r²SCAN relaxation, 128 runs (174 atoms): 99 to 1,350 s each on 16 vCPUs (AMD EPYC, Intel Xeon).", "HSE06 single point, 4 runs (174 atoms): 418 to 975 s each on 16 vCPUs (AMD EPYC, Intel Xeon)."]}